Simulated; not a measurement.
{"formula": "Sc2Au4Al3", "space_group": "Cmce", "property": "orbital make-up of the electronic states", "method": {"name": "r²SCAN, with Löwdin's projections of the states", "program": "our DFT code", "known_error": "In our tests on 61 crystals, our DFT code and VASP agreed within 0.05 eV on a centre and 1 point on a share nine times in ten, but another choice of orbitals often changes a share by 10 to 60% of itself, and typically moves a centre by 0.1 eV, or by 0.3 for an early metal's d and 0.7 for a metal's p."}, "notes": ["Our DFT code projects the states on free atoms' orbitals, made orthogonal by Löwdin's method, and our own script averages over energy, so counts and shares are approximate.", "A shell's centre is the mean energy of the middle 80% of its filled states, over all its element's atoms, and its marks are the means around their 10% and 90% points. Its count includes its share of the bonds, so a formally empty shell has one too.", "Energies are from the Fermi level, and states are counted down to −12 eV, or −17 for Sc 3d and Al 3p. A shell may have gaps between its marks, so its centre is a mean and needn't be a level. Weight in a distant band can pull a mark far out, and the centre too.", "Densities of states are of both spins, and are converged to about 5%, except beside narrow peaks and in dips. Those at the Fermi level are averaged over about 0.1 eV, so beside a steep edge they take in its tail.", "The rest of the states lies in shells that aren't named, such as most elements' outer s, or in no orbital, as between the atoms. Most metals' empty p shells aren't projected on, so their neighbours' counts and shares take in part of that weight.", "The d shell of Sc is wide enough to take in part of the neighbours' states, so its weight in the filled states and at the Fermi level can be too high.", "These states are calculated without spin–orbit coupling, which would split Au 5d."], "structure": {"cell": {"a": 5.641, "b": 15.358, "c": 7.427}, "sites": [["Sc", "8f", 0, 0.1008, 0.3982], ["Au", "8e", 0.25, 0.4378, 0.25], ["Au", "8f", 0, 0.1738, 0.0279], ["Al", "4a", 0, 0, 0], ["Al", "8e", 0.25, 0.2648, 0.25]], "relaxed_in": "r²SCAN", "starting_structure": "a calculated one from the Alexandria database"}, "values": {"filled_shells": {"Sc 3d": {"electrons_per_atom": 1.8, "centre_eV": -2.09, "lower_mark_eV": -6.3, "upper_mark_eV": -0.2}, "Au 5d": {"electrons_per_atom": 9.6, "centre_eV": -5.7, "lower_mark_eV": -7.0, "upper_mark_eV": -4.2}, "Al 3p": {"electrons_per_atom": 2.6, "centre_eV": -3.84, "lower_mark_eV": -7.8, "upper_mark_eV": -0.7}}, "states_at_the_fermi_level_per_eV_per_atom": 0.36, "mean_states_per_eV_per_atom_in_ranges_from_the_fermi_level": {"−1.5 to 0 eV": 0.43, "−0.3 to 0 eV": 0.38, "0 to 0.3 eV": 0.46, "0 to 1.5 eV": 0.56}, "shares_at_the_fermi_level_percent": {"Sc 3d": 49, "Al 3p": 23, "Au 5d": 10, "the rest": 18}, "states_at_the_fermi_level_per_eV_per_atom_of_its_element": {"Sc 3d": 0.8, "Au 5d": 0.078, "Al 3p": 0.25}}, "ground_state": {"method": "r²SCAN", "program": "our DFT code", "energy_above_hull_meV_per_atom": 46, "magnetic_order": "none"}, "notes_on_the_results": {"notes": ["Within 1.5 eV of the Fermi level the density of states, per eV and atom and averaged over about 0.1 eV, is highest (0.79) at +0.75 eV. Within 1.5 eV of the Fermi level it is lowest (0.34) at −0.10 eV."]}, "run_times": {"this_property": ["Our DFT code, r²SCAN single point with density of states (18 atoms, 245 k-points, 1,521-point k-mesh for the density of states): 2.1 min on 16 vCPUs (Intel Xeon)."]}}